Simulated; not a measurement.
{"formula": "SrNiF6", "space_group": "R-3m", "property": "point defect", "of": {"defect": "Nd on Sr's site"}, "method": {"name": "HSE06 supercell at one k-point, with the atoms held where r²SCAN left them after a search in PBEsol, and corrected for its size, with the 4f electrons of Nd held in the core, as many as Nd³⁺ has", "program": "VASP 6.6.1, with our DFT code for the band gap and the permittivities, and pydefect 0.10.1 for the correction", "known_error": "This sort of defect wasn't checked systematically, but donors' levels deeper than 0.1 eV were 0.3 eV from measured ones on average, and anion vacancies' 0.5 eV; any level at which the 4f shell of Nd gains or loses an electron is missing, and so is any charge that needs one."}, "notes": ["Charges from +1 to −1 were calculated, in a supercell of 72 atoms whose images lie 9.7 Å apart. There, at one mean-value k-point, away from Γ, VASP relaxed ten defect structures with PBEsol, and then, with r²SCAN, the best at each charge that the defect held. A relaxation stops, often at its first step in the second functional, once it is predicted to gain under 4 meV more in the first or 8 meV in the second, and that gain is counted. One that runs out of steps may have up to 50 meV left. The size correction (after Kumagai and Oba) uses a static permittivity of 7.5 to 10.2 by axis.", "Only the nearest neighbours are listed, so longer bonds may be left out. The host's Ni may turn high-spin beside a defect, which wasn't sought, so lower states may have been missed.", "In such a compound of Ni, HSE06's gap may be too wide as well as too narrow, and the levels' depths err with it.", "The remaining notes are on the crystal's structure and ground state.", "The gap of a halide in r²SCAN is typically 25 to 35% too narrow, by our tests."], "caution": "Some of these results are doubtful; see the notes after them.", "values": {"host_band_gap_eV": 3.94, "stable_charges": [1, 0], "further_charges_may_be_stable": true, "transition_levels": [{"charges": "+1/0", "above_valence_band_eV": 2.34, "below_conduction_band_eV": 1.6}]}, "structure": {"cell": {"a": 7.106, "c": 6.625}, "sites": [["Sr", "3a", 0, 0, 0], ["Ni", "3b", 0, 0, 0.5], ["F", "18h", 0.115, 0.885, 0.6614]], "relaxed_in": "r²SCAN", "starting_structure": "a measured one from the Crystallography Open Database"}, "ground_state": {"method": "r²SCAN", "program": "our DFT code", "energy_above_hull_meV_per_atom": 0, "magnetic_order": "none"}, "notes_on_the_results": {"notes": ["VASP then ran HSE06 on two of the defect's structures and on the perfect cell, with the atoms held. Those are the states that were stable in r²SCAN or might become so, and the hybrid hasn't tested any other charge. The valence-band top is the perfect cell's highest level, moved by r²SCAN's step from its k-point to the true top, and the gap of 3.9 eV is HSE06's by our DFT code.", "As the Fermi level rises through the gap, the defect's charge goes from +1 to 0. (+1/0) lies 2.34 eV above the valence-band top and 1.60 eV below the conduction-band bottom. No negative state was found to be stable in the gap (but no starting structure put a second electron into the first one's distortion).", "Counting from the valence-band top, the study from r²SCAN's energies, in the same gap, has (+1/0) at 2.29 eV. That study's energy at a charge of 0 isn't plain r²SCAN's, whose self-interaction tends to spread a carrier. The trapped electron's energy is taken from its orbital, as calculated in the same structure without that carrier.", "At a charge of +1, it has 12 F at 2.52 to 2.60 Å, where Sr had 12 F at 2.65 to 2.69 Å. At a charge of 0, with one unpaired electron and 77% of the atoms' spin on one Ni, it has 12 F at 2.37 to 2.65 Å, where Sr had 12 F at 2.65 to 2.69 Å.", "At a charge of 0, HSE06 leaves a force of 0.9 eV/Å, net of any in the perfect cell, on an atom, so that state might gain up to some tenths of an eV by relaxing. With self-interaction taken out, the study in r²SCAN traps an electron 1.64 eV from the conduction-band bottom, at a charge of 0. Methods can differ by half an eV or more on such a carrier, even on one structure.", "The 4f electrons of Nd are held in the core, so any band edge, level or trapping that they would bring is left out. At a charge of −1 the extra electrons spread widely from each of the search's usual starting structures that settled in PBEsol, whose conduction band lies too low. A DX centre isn't ruled out.", "The remaining notes are on the crystal's structure and ground state.", "An estimate puts this formula's other structure higher. It rests on a stored DFT result in our DFT code's r²SCAN."]}, "run_times": {"this_property": ["Our DFT code, r²SCAN single point (8 atoms, 100 k-points): 7 s on 4 vCPUs (AMD EPYC).", "Our DFT code, HSE06 single point with band energies (8 atoms, 5×5×5 k-mesh, bands at 3 k-points): 30 s on 16 vCPUs (AMD EPYC).", "Our DFT code, r²SCAN single point with band energies (8 atoms, 176 k-points, bands at 4 k-points): 6 s on 4 vCPUs (AMD EPYC).", "Our DFT code, r²SCAN DFPT Γ-point phonons, permittivity and Born charges with their ground state (8 atoms, 160 k-points, further k-points of its own for the field's response): 22 s on 16 vCPUs (AMD EPYC).", "pydefect, finite-size charge corrections, 17 runs: 3 to 4 s each on 4 vCPUs (AMD EPYC), summing to 53 s.", "Its runs, timed or not, include those on the perfect crystal, and the semilocal search for the defect's structures."]}}